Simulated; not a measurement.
{"material": "amorphous Ta₅₈Pb₃₆Nb₆ oxide", "family": "optical oxide films and glasses", "design": {"base": "Ta", "second": "Nb", "second_percent": 6, "third": "Pb", "third_percent": 36, "fourth": null, "fourth_percent": 0}, "nominal_atomic_percent": {"Nb": 2.03, "O": 66.22, "Pb": 12.16, "Ta": 19.59}, "method": "One cell of this glass, which learned potentials quenched from the melt and DFT then relaxed. One cell's values scatter about the glass's. Springs kept the hot anions from pairing. So fast a quench leaves more disorder than a real glass has, and the composition may really crystallise or unmix. VASP then calculated the cells in r²SCAN+rVV10 at one k-point, without spin. A cell counts as relaxed if no force is over 0.15 eV/Å. A learned potential proposes how the ions follow a strain or a field, and directions in which it slides are pinned. That can leave one cell's modulus a fifth too high. The moduli are Voigt's averages, an upper bound. Neighbours are counted within 1.32 times the cation's usual distance to its three nearest anions, and their means are over the cations. The mean bond length averages each kind of bond's median. The formation energy is from the elements' crystals and molecules, whose runs had their own cutoff and k-meshes, with no correction. The electrons' responses are plain r²SCAN's. The spectrum is of independent electrons on a finer mesh, with the empty bands raised by HSE06's shift. Tauc's line is fitted where α is 30,000 to 200,000 per cm, and no gap is given where it ends well below the cells' lowest transitions. The index is at 633 nm, from ε∞ in a finite field, with that spectrum's dispersion.", "check_against_measurements": {"summary": "Against measurements on dense films and bulk glasses of oxides and oxynitrides, this method's mean error, and its root-mean-square error in a change, were: density 1% low and 5% (45 cases); Young's modulus 18% low and 21% (29 cases); index 1% high and 3% (34 cases); dielectric constant κ 3% low and 37% (76 cases); Tauc gap 13% low and 23% (31 cases, and 1 with no value). Over amorphous materials of all sorts, they were 1% high and 2% for 50 bond lengths, and 1% high and 13% for 53 coordination numbers. No formation energy or thermal conductivity was compared.", "properties": {"density": {"bar": "met", "least_change_taken_as_resolved": "12%"}, "Young's modulus": {"bar": "missed, with an error in a change of 21% (23% among films), against a bar of 11% and 64% for predicting no change", "least_change_taken_as_resolved": "26%"}, "refractive index": {"bar": "missed, with an error in a change of 4.1% among films, against a bar of 3.5% and 19% for predicting no change", "least_change_taken_as_resolved": "7%"}, "dielectric constant κ": {"bar": "missed, with an error in a change of 37% (45% among films), against a bar of 15% and 90% for predicting no change", "least_change_taken_as_resolved": "57%"}, "Tauc gap": {"bar": "missed, with an error in a change of 23%, against a bar of 9% and 39% for predicting no change", "least_change_taken_as_resolved": "26%"}, "mean bond length": {"bar": "missed, with an error in a change of 2.7% among films, against a bar of 2% and 22% for predicting no change", "least_change_taken_as_resolved": "4%"}, "mean coordination number": {"bar": "missed, with an error in a change of 13% (15% among films), against a bar of 10% and 69% for predicting no change", "least_change_taken_as_resolved": "17%"}}}, "atoms_in_the_cell": {"Nb": 2, "O": 67, "Pb": 12, "Ta": 20}, "density_g_per_cm3": 7.916, "youngs_modulus_gpa": 59.854, "mean_coordination": 5.853, "mean_bond_length_angstrom": 2.19, "formation_energy_ev_per_atom": -2.655, "static_dielectric_constant": 23.017, "refractive_index": 2.208, "tauc_gap_ev": 3.904, "bulk_modulus_gpa": 59.531, "shear_modulus_gpa": 22.461, "electronic_dielectric_constant": 4.64, "hse06_gap_between_levels_at_gamma_ev": 3.823, "failures": [], "structure_from_the_learned_potential": {"cubic_cell_side_angstrom": 11.631, "positions_angstrom": {"Nb": [[6.074, 1.996, 7.487], [6.624, 3.029, 11.225]], "O": [[8.838, 6.132, 9.009], [3.572, 2.478, 3.088], [0.003, 1.663, 9.513], [5.14, 1.32, 5.948], [6.56, 3.634, 6.786], [6.796, 3.265, 1.939], [8.232, 10.75, 5.423], [10.529, 10.745, 9.423], [1.789, 0.658, 8.036], [4.856, 5.198, 2.383], [3.585, 5.46, 11.134], [9.763, 2.527, 5.687], [7.415, 0.722, 7.542], [9.487, 10.372, 0.245], [1.714, 0.607, 5.295], [11.059, 7.847, 9.258], [10.959, 2.612, 0.196], [0.684, 9.96, 2.309], [3.505, 7.771, 8.45], [7.162, 5.198, 4.014], [10.601, 4.819, 10.577], [6.913, 1.195, 0.327], [10.709, 0.142, 4.132], [3.037, 10.347, 3.811], [8.624, 5.379, 1.507], [10.06, 0.309, 7.032], [6.604, 9.739, 0.825], [10.71, 6.227, 6.909], [0.976, 3.738, 3.953], [9.047, 1.452, 9.517], [6.077, 4.791, 0.101], [9.374, 2.655, 2.379], [8.555, 3.368, 11.257], [11.318, 4.936, 1.945], [8.7, 8.417, 10.428], [6.025, 9.324, 6.618], [1.036, 5.94, 8.942], [0.601, 9.32, 5.043], [6.379, 2.808, 9.445], [7.548, 10.974, 9.938], [6.183, 7.634, 9.294], [8.393, 0.053, 2.019], [3.722, 10.813, 6.646], [1.62, 7.133, 1.901], [5.697, 0.65, 2.722], [2.84, 2.679, 5.849], [0.03, 6.565, 4.203], [0.522, 10.169, 11.232], [7.089, 8.549, 4.169], [7.762, 1.518, 4.381], [8.461, 9.528, 7.931], [1.838, 7.865, 10.776], [9.675, 8.382, 5.464], [6.572, 7.126, 1.74], [11.106, 8.005, 0.487], [3.187, 9.43, 0.958], [4.314, 1.651, 8.279], [4.599, 2.661, 0.22], [1.271, 7.686, 6.895], [10.414, 3.843, 8.323], [2.25, 0.467, 10.812], [2.329, 4.46, 1.691], [1.561, 9.812, 8.841], [1.39, 0.874, 2.821], [4.498, 5.943, 6.462], [7.752, 7.249, 6.897], [2.723, 5.861, 4.241]], "Pb": [[4.845, 9.814, 8.42], [0.005, 2.425, 6.951], [8.479, 4.662, 5.899], [8.293, 8.419, 2.299], [5.275, 10.844, 4.685], [3.616, 0.595, 1.336], [10.83, 0.496, 1.676], [1.172, 5.634, 11.414], [3.435, 7.634, 5.624], [4.806, 5.76, 8.634], [4.735, 4.312, 4.936], [5.067, 8.024, 0.233]], "Ta": [[9.902, 3.975, 1.229], [8.936, 11.39, 8.529], [10.739, 5.771, 8.779], [1.003, 11.539, 9.685], [7.708, 11.04, 0.175], [3.212, 0.972, 6.844], [10.23, 2.825, 10.056], [2.069, 2.239, 4.058], [1.663, 7.935, 8.829], [11.367, 7.654, 5.661], [4.056, 4.355, 0.887], [7.291, 1.523, 2.576], [1.293, 10.739, 4.001], [1.328, 5.546, 3.077], [7.742, 8.924, 5.848], [6.833, 5.284, 2.207], [10.488, 9.044, 10.741], [7.94, 7.766, 8.766], [9.339, 0.699, 5.238], [1.453, 8.836, 0.918]]}}, "structure_relaxed_by_dft": {"cubic_cell_side_angstrom": 11.56, "positions_angstrom": {"Nb": [[6.053, 1.992, 7.415], [6.545, 3.023, 11.128]], "O": [[8.728, 6.088, 9.027], [3.59, 2.683, 2.756], [11.559, 1.631, 9.39], [5.178, 1.169, 5.913], [6.454, 3.63, 6.687], [6.664, 3.274, 1.99], [8.263, 10.677, 5.455], [10.54, 10.633, 9.295], [1.784, 0.651, 7.914], [4.844, 5.312, 2.36], [3.552, 5.187, 11.165], [9.789, 2.557, 5.654], [7.525, 0.837, 7.461], [9.424, 10.405, 0.155], [1.755, 0.666, 5.176], [10.976, 7.773, 9.21], [10.978, 2.617, 0.175], [0.589, 9.92, 2.3], [3.491, 7.674, 8.429], [7.215, 5.285, 3.977], [10.512, 4.797, 10.561], [6.918, 1.21, 0.358], [10.71, 0.174, 4.11], [2.952, 10.178, 3.778], [8.586, 5.365, 1.411], [10.069, 0.345, 7.023], [6.444, 9.722, 0.737], [10.599, 6.155, 6.899], [0.973, 3.654, 3.94], [9.018, 1.268, 9.667], [6.079, 4.776, 0.108], [9.27, 2.601, 2.278], [8.516, 3.321, 11.165], [11.23, 4.91, 1.99], [8.613, 8.372, 10.438], [6.011, 9.344, 6.716], [1.022, 5.861, 8.898], [0.519, 9.277, 5.05], [6.378, 2.791, 9.326], [7.37, 10.866, 9.775], [6.084, 7.606, 9.377], [8.259, 11.502, 2.036], [3.638, 10.684, 6.583], [1.595, 7.14, 1.964], [5.606, 0.679, 2.802], [3.018, 2.652, 5.625], [11.505, 6.498, 4.206], [0.529, 10.128, 11.164], [6.974, 8.564, 4.189], [7.768, 1.522, 4.362], [8.49, 9.42, 7.912], [1.825, 7.776, 10.746], [9.538, 8.254, 5.442], [6.627, 7.166, 1.716], [11.017, 7.999, 0.504], [3.12, 9.464, 0.917], [4.277, 1.667, 8.18], [4.657, 2.58, 0.139], [1.256, 7.597, 6.861], [10.299, 3.803, 8.304], [2.259, 0.467, 10.691], [2.269, 4.51, 1.745], [1.588, 9.721, 8.769], [1.503, 0.845, 2.698], [4.468, 5.895, 6.487], [7.615, 7.175, 6.917], [2.661, 5.829, 4.307]], "Pb": [[4.724, 9.796, 8.459], [0.113, 2.569, 6.849], [8.435, 4.736, 5.892], [8.279, 8.532, 2.361], [5.201, 10.65, 4.564], [3.525, 0.373, 1.135], [10.716, 0.505, 1.643], [1.251, 5.523, 11.347], [3.413, 7.603, 5.62], [4.78, 5.659, 8.645], [4.755, 4.358, 4.9], [5.022, 7.891, 0.264]], "Ta": [[9.854, 3.963, 1.177], [8.886, 11.311, 8.447], [10.635, 5.735, 8.795], [0.996, 11.458, 9.543], [7.605, 10.981, 0.085], [3.232, 0.938, 6.713], [10.154, 2.762, 10.003], [2.174, 2.262, 3.875], [1.655, 7.834, 8.792], [11.255, 7.586, 5.661], [4.052, 4.165, 1.07], [7.217, 1.496, 2.566], [1.226, 10.674, 3.986], [1.289, 5.545, 3.087], [7.672, 8.88, 5.881], [6.833, 5.312, 2.175], [10.411, 9.026, 10.656], [7.833, 7.721, 8.786], [9.333, 0.73, 5.232], [1.392, 8.793, 0.927]]}}, "run_times": ["melt and quench on the learned potential PET-MAD-S 1.6 (with VASP's single points, to correct its pressure), 6 runs (101 to 103 atoms): 6,853 to 7,705 s each on 4 vCPUs (AMD EPYC).", "r²SCAN+rVV10 relaxation in VASP, 6 runs (101 to 103 atoms): 1,138 to 5,134 s each on 16 vCPUs (AMD EPYC, Intel Xeon).", "r²SCAN response to a field in VASP, 4 runs (101 to 103 atoms): 2,948 to 3,946 s each on 16 vCPUs (AMD EPYC, Intel Xeon).", "r²SCAN response to a field in VASP (again, by damped steps, as the Born charges had missed their sum rule), 3 runs (101 atoms): 3,729 to 4,961 s each on 16 vCPUs (AMD EPYC, Intel Xeon).", "r²SCAN+rVV10 force constants in VASP, 4 runs (101 to 103 atoms): 729 to 1,498 s each on 16 vCPUs (AMD EPYC, Intel Xeon).", "r²SCAN+rVV10 elastic constants in VASP, 6 runs (101 to 103 atoms): 1,105 to 1,823 s each on 16 vCPUs (AMD EPYC, Intel Xeon).", "HSE06 levels in VASP, 4 runs (101 to 103 atoms): 349 to 521 s each on 16 vCPUs (AMD EPYC, Intel Xeon).", "r²SCAN optical spectrum in VASP, 4 runs (101 to 103 atoms): 983 to 1,113 s each on 16 vCPUs (AMD EPYC, Intel Xeon)."]}